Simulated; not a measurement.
{"material": "amorphous SiO₂/largely crystalline HfO₂ with an oxide layer of 50% La and 50% Y", "family": "dipole layers between amorphous silica and largely crystalline hafnia", "design": {"dopant": "Y", "codopant": "La", "share": 50}, "added_cations_1e14_per_cm2": {"La": 3.63, "Y": 3.63}, "method": "Learned potentials made this structure. NEP89 quenched the two films, and PET-MAD relaxed them, and then, with every mass set to 25 u, melted the middle of the stack at 5000 K, held it at 3200 K for 4.5 ps, cooled it to 1400 K in 9 ps and then to 100 K, and relaxed it. r²SCAN at 500 eV (PAW, Γ point, dipole correction) then relaxed it for up to 12 steps, towards 0.12 eV/Å. Atoms tagged 0 stayed where the potentials put them, and those tagged 2 moved as one body. The undoped stacks' and crystalline oxides' values were calculated beforehand in the DFT code, with the same PAW files. A threshold shift is the vacuum step of a blank, which is the same stack with a layer of HfO₂, less this stack's.", "check_against_measurements": "This method missed its check: for six elements, differences between mean shifts were 0.32 V off, where 0.25 was allowed and predicting no change gives 0.44. That supports a large change's direction, and not its size. The other quantities are unchecked. Measured with Y alone, in other stacks: −0.14 V for 0.1 nm of its oxide, and −0.22 V for 0.7 nm (Zheng et al., IEEE Transactions on Electron Devices, 2022).", "limits": "There is no silicon channel, gate metal or fixed charge, and the layer was put at the interface by hand. The potentials have no explicit long-range electrostatics. PET-MAD's energies favour large dipoles more than r²SCAN's do, so it probably exaggerates differences between layers. The slab's free faces can set its gap. The melt's height is fixed by an assumed volume for each oxide, which the added thickness mostly repeats.", "note": "This is one small glass. Its step scatters from glass to glass by 0.6 to 1.2 V, depending on the layer, so only the mean of many is a prediction. A state's shares are as the DFT code divides it among the atoms, and another division would give other shares.", "zero_of_the_shifts": "The blank only adds HfO₂ to HfO₂, which should shift nothing, yet its vacuum step lies 0.26 ± 0.05 V from that of the stack with no layer, for an unknown cause. So the zero of these shifts is unsure by about that much, and those from the blank were mostly more negative than the measured ones.", "threshold_shift_of_all_cells_V": {"mean": -0.47, "standard_error": 0.073, "cells": 127, "mean_from_the_stack_with_no_layer": -0.209}, "r2SCAN": {"vacuum_step_hafnia_less_silica_eV": 1.093, "slab_gap_eV": 0.477, "highest_filled_state_shares": {"O": 0.95, "Si": 0.0, "Hf": 0.05, "La": 0.0, "Y": 0.0}, "lowest_empty_state_shares": {"O": 0.42, "Si": 0.58, "Hf": 0.0, "La": 0.0, "Y": 0.0}, "threshold_shift_V": -2.445, "largest_force_left_eV_per_angstrom": 0.115, "dopants": {"La": {"effective_coordination_number": 4.77, "oxygen_bond_angstrom": 2.377, "share_of_its_oxygens_on_Si": 0.26, "share_of_its_oxygens_on_Hf": 0.79}, "Y": {"effective_coordination_number": 5.0, "oxygen_bond_angstrom": 2.224, "share_of_its_oxygens_on_Si": 0.12, "share_of_its_oxygens_on_Hf": 0.82}}, "Si_O_Si_bridges": 42, "oxygens_on_one_Si": 11, "O_O_bonds": 0}, "structure_from_the_learned_potentials": {"cell_angstrom": [10.5, 10.5, 29.0], "elements": "O O O O Si O O Si O Si O Si O O O O O Si Si O O Si Si Si O Si O O O Si O O O Si Si O O O Si O Si O O Si O Si O O Si O O O O O Si O O O O O O Si O Si Si O O O Si O O Si O O Hf O O O O O Hf O Hf Hf O O O Hf Hf O Hf Hf O O Hf Hf O O O O O O O O O Hf O O Hf Hf O O O O O O O Hf O O O Hf Hf Hf O Hf Hf O O O Hf O O O Hf O O O Hf O Hf O Hf O O La O La O O O La Y Y O O O O O Y Y O O La", "tags": "11101010110011101010101001111111010100000111000000000001100111001111000111221212221211212222211111112212122121221211212111211122221221122111212211111111111111111111", "positions_angstrom": [[2.776, 5.913, 11.232], [6.943, 7.986, 13.798], [2.161, 3.428, 11.646], [5.884, 2.443, 5.382], [3.495, 2.743, 11.036], [0.564, 1.267, 5.297], [6.722, 1.187, 12.273], [8.22, 1.629, 8.182], [8.763, 6.449, 9.615], [3.955, 5.4, 10.268], [4.979, 0.571, 7.148], [3.121, 4.092, 7.565], [5.113, 9.571, 11.751], [0.942, 9.43, 9.805], [10.048, 7.898, 11.39], [8.508, 2.124, 5.142], [7.637, 5.659, 12.682], [9.2, 8.319, 5.759], [1.615, 8.284, 8.897], [8.0, 7.351, 5.153], [5.609, 0.771, 9.808], [5.835, 0.018, 8.4], [7.617, 6.538, 14.034], [1.862, 1.843, 8.659], [3.276, 1.653, 5.513], [4.543, 7.79, 8.904], [8.497, 2.143, 9.682], [3.241, 4.992, 8.879], [0.17, 5.238, 11.162], [10.243, 6.605, 10.44], [9.669, 2.375, 12.003], [0.855, 6.907, 9.313], [7.012, 6.582, 7.43], [1.631, 4.952, 11.941], [3.934, 6.487, 6.052], [3.156, 8.434, 9.386], [9.583, 1.3, 7.379], [5.411, 6.386, 5.358], [4.66, 1.943, 6.332], [0.157, 7.94, 5.11], [6.974, 6.236, 5.829], [9.412, 0.008, 10.801], [3.145, 2.03, 9.612], [9.768, 1.601, 10.621], [1.915, 0.639, 7.568], [9.534, 1.0, 5.775], [1.792, 3.168, 7.697], [2.84, 7.321, 5.193], [8.152, 7.243, 8.39], [7.395, 0.229, 7.994], [2.162, 9.77, 5.307], [4.149, 7.168, 7.494], [7.429, 4.682, 5.511], [3.195, 5.057, 6.277], [1.643, 8.293, 5.69], [1.305, 5.032, 16.157], [5.008, 6.612, 9.938], [9.048, 9.944, 5.508], [7.467, 2.858, 7.424], [4.442, 6.535, 13.618], [4.217, 1.608, 11.896], [4.786, 5.841, 15.027], [4.41, 3.12, 7.421], [1.981, 0.748, 5.922], [5.46, 0.612, 11.454], [0.596, 1.771, 9.679], [5.713, 8.897, 8.666], [0.75, 9.941, 12.56], [7.337, 3.072, 5.816], [9.196, 7.953, 7.362], [1.437, 8.235, 7.287], [0.072, 9.448, 11.198], [9.162, 0.39, 14.957], [0.634, 8.078, 20.258], [2.214, 0.472, 23.462], [0.462, 6.871, 23.886], [9.259, 2.228, 18.686], [2.218, 9.719, 21.878], [2.63, 0.782, 19.181], [5.715, 9.726, 21.874], [9.213, 0.474, 23.46], [5.715, 7.199, 22.075], [3.999, 2.203, 18.68], [5.714, 0.476, 23.459], [7.709, 5.632, 19.85], [1.015, 9.654, 15.608], [5.714, 1.949, 22.069], [0.541, 0.501, 14.274], [7.466, 8.313, 22.358], [7.465, 4.431, 23.831], [5.714, 5.726, 23.463], [0.466, 3.059, 22.36], [3.966, 4.43, 23.835], [5.532, 0.995, 19.336], [6.526, 3.912, 16.278], [4.425, 7.226, 18.028], [3.972, 6.842, 16.067], [5.339, 8.944, 17.798], [5.678, 3.334, 18.145], [0.697, 1.959, 16.704], [0.464, 4.429, 23.831], [9.215, 7.194, 22.065], [5.85, 5.817, 17.793], [7.468, 6.873, 23.885], [7.326, 8.358, 20.283], [7.465, 3.063, 22.357], [2.214, 7.192, 22.072], [6.872, 1.847, 16.539], [3.963, 8.311, 22.362], [9.071, 4.086, 19.672], [7.465, 9.681, 23.833], [0.463, 9.678, 23.829], [7.296, 3.111, 20.176], [2.215, 1.942, 22.07], [2.272, 3.333, 18.2], [4.038, 8.714, 20.13], [3.962, 6.872, 23.89], [5.84, 4.816, 19.63], [9.216, 1.945, 22.07], [10.264, 5.53, 18.922], [4.055, 3.443, 20.243], [2.061, 9.313, 19.562], [3.964, 3.062, 22.36], [2.207, 3.165, 16.012], [4.152, 6.046, 19.662], [5.923, 9.562, 19.625], [2.214, 5.722, 23.464], [5.714, 4.477, 21.876], [3.964, 1.622, 23.886], [3.966, 9.68, 23.835], [5.039, 8.584, 13.463], [7.463, 1.623, 23.884], [9.212, 9.722, 21.875], [7.734, 10.317, 18.421], [7.29, 1.737, 18.472], [9.215, 4.472, 21.874], [0.464, 1.62, 23.889], [0.47, 3.245, 20.235], [0.77, 1.809, 18.662], [0.385, 10.312, 18.68], [9.214, 5.725, 23.457], [5.42, 10.087, 14.748], [0.465, 8.308, 22.357], [2.217, 4.471, 21.879], [9.03, 6.491, 14.798], [1.792, 7.142, 14.796], [9.464, 7.75, 17.423], [3.538, 10.079, 16.142], [3.177, 8.842, 14.203], [4.421, 4.321, 15.474], [2.566, 8.282, 17.911], [2.024, 5.149, 19.703], [9.727, 5.666, 16.667], [9.122, 7.422, 19.54], [7.119, 3.198, 14.379], [8.2, 4.25, 17.328], [4.598, 4.001, 10.845], [6.469, 5.801, 15.126], [3.708, 1.843, 16.664], [9.572, 9.821, 17.005], [7.104, 0.973, 14.534], [1.887, 1.94, 14.435], [1.493, 5.385, 13.441], [7.597, 3.537, 12.167]]}, "structure_after_r2SCAN": {"cell_angstrom": [10.5, 10.5, 29.0], "elements": "O O O O Si O O Si O Si O Si O O O O O Si Si O O Si Si Si O Si O O O Si O O O Si Si O O O Si O Si O O Si O Si O O Si O O O O O Si O O O O O O Si O Si Si O O O Si O O Si O O Hf O O O O O Hf O Hf Hf O O O Hf Hf O Hf Hf O O Hf Hf O O O O O O O O O Hf O O Hf Hf O O O O O O O Hf O O O Hf Hf Hf O Hf Hf O O O Hf O O O Hf O O O Hf O Hf O Hf O O La O La O O O La Y Y O O O O O Y Y O O La", "tags": "11101010110011101010101001111111010100000111000000000001100111001111000111221212221211212222211111112212122121221211212111211122221221122111212211111111111111111111", "positions_angstrom": [[2.746, 5.933, 11.186], [7.144, 7.794, 13.688], [2.153, 3.454, 11.596], [5.884, 2.443, 5.382], [3.485, 2.719, 11.05], [0.564, 1.267, 5.297], [6.755, 1.04, 12.132], [8.22, 1.629, 8.182], [8.675, 6.657, 9.726], [3.949, 5.387, 10.284], [4.979, 0.571, 7.148], [3.121, 4.092, 7.565], [5.109, 9.459, 11.597], [0.945, 9.474, 9.785], [10.128, 7.979, 11.474], [8.508, 2.124, 5.142], [7.879, 5.6, 12.415], [9.2, 8.319, 5.759], [1.587, 8.295, 8.907], [8.0, 7.351, 5.153], [5.554, 0.775, 9.768], [5.835, 0.018, 8.4], [7.817, 6.334, 13.854], [1.862, 1.843, 8.659], [3.276, 1.653, 5.513], [4.534, 7.786, 8.915], [8.492, 2.132, 9.669], [3.263, 4.995, 8.867], [0.166, 5.282, 11.151], [10.223, 6.684, 10.533], [9.639, 2.465, 11.947], [0.752, 6.957, 9.308], [7.012, 6.582, 7.43], [1.619, 4.975, 11.938], [3.934, 6.487, 6.052], [3.138, 8.415, 9.377], [9.583, 1.3, 7.379], [5.411, 6.386, 5.358], [4.66, 1.943, 6.332], [0.157, 7.94, 5.11], [6.974, 6.236, 5.829], [9.453, 0.035, 10.84], [3.14, 2.018, 9.61], [9.776, 1.627, 10.624], [1.915, 0.639, 7.568], [9.534, 1.0, 5.775], [1.792, 3.168, 7.697], [2.84, 7.321, 5.193], [8.152, 7.243, 8.39], [7.395, 0.229, 7.994], [2.162, 9.77, 5.307], [4.149, 7.168, 7.494], [7.429, 4.682, 5.511], [3.195, 5.057, 6.277], [1.643, 8.293, 5.69], [1.639, 4.713, 16.082], [5.01, 6.599, 9.93], [9.048, 9.944, 5.508], [7.467, 2.858, 7.424], [4.766, 6.242, 13.248], [4.22, 1.558, 11.873], [4.997, 5.528, 14.666], [4.41, 3.12, 7.421], [1.981, 0.748, 5.922], [5.429, 0.525, 11.41], [0.583, 1.789, 9.651], [5.733, 8.875, 8.633], [0.919, 10.066, 12.52], [7.337, 3.072, 5.816], [9.196, 7.953, 7.362], [1.437, 8.235, 7.287], [0.162, 9.525, 11.24], [9.405, 0.107, 14.877], [0.927, 7.529, 19.944], [2.485, -0.081, 23.158], [0.733, 6.318, 23.582], [9.533, 1.745, 18.276], [2.489, 9.166, 21.573], [2.944, 0.236, 18.679], [5.986, 9.173, 21.57], [9.484, -0.08, 23.156], [5.986, 6.646, 21.771], [4.263, 1.765, 18.402], [5.985, -0.077, 23.154], [7.959, 5.104, 19.573], [1.307, 9.382, 15.494], [5.985, 1.396, 21.764], [0.819, 0.438, 14.398], [7.737, 7.76, 22.054], [7.736, 3.877, 23.527], [5.985, 5.172, 23.158], [0.737, 2.505, 22.056], [4.237, 3.877, 23.53], [5.765, 0.502, 19.01], [6.738, 3.612, 16.109], [4.689, 6.766, 17.756], [4.261, 6.494, 15.769], [5.628, 8.469, 17.513], [5.939, 2.9, 17.926], [1.041, 1.508, 16.328], [0.736, 3.875, 23.527], [9.486, 6.641, 21.761], [6.075, 5.315, 17.466], [7.739, 6.32, 23.58], [7.578, 7.822, 19.963], [7.736, 2.51, 22.053], [2.486, 6.638, 21.767], [7.065, 1.484, 16.285], [4.234, 7.758, 22.057], [9.337, 3.56, 19.379], [7.736, 9.128, 23.528], [0.734, 9.125, 23.524], [7.583, 2.568, 19.881], [2.486, 1.388, 21.766], [2.537, 2.875, 17.928], [4.304, 8.203, 19.79], [4.234, 6.318, 23.586], [6.084, 4.335, 19.416], [9.487, 1.391, 21.766], [10.502, 5.018, 18.64], [4.312, 2.953, 19.97], [2.314, 8.815, 19.262], [4.235, 2.509, 22.055], [2.628, 2.942, 15.72], [4.42, 5.562, 19.373], [6.198, 9.082, 19.363], [2.485, 5.169, 23.159], [5.985, 3.924, 21.572], [4.235, 1.068, 23.582], [4.237, 9.127, 23.531], [5.228, 8.34, 13.254], [7.735, 1.07, 23.579], [9.483, 9.169, 21.57], [7.978, 9.843, 18.166], [7.534, 1.269, 18.18], [9.487, 3.918, 21.569], [0.736, 1.067, 23.585], [0.728, 2.701, 19.916], [1.048, 1.344, 18.309], [0.631, 9.86, 18.456], [9.485, 5.171, 23.153], [5.666, 9.861, 14.485], [0.737, 7.755, 22.053], [2.488, 3.917, 21.574], [9.197, 6.212, 14.652], [1.948, 7.024, 14.996], [9.85, 7.285, 17.166], [3.969, 9.774, 16.036], [3.458, 8.518, 14.122], [4.564, 4.009, 15.087], [2.798, 7.744, 17.603], [2.255, 4.69, 19.43], [10.0, 5.199, 16.385], [9.396, 6.896, 19.275], [7.328, 2.94, 14.206], [8.451, 3.841, 17.052], [4.593, 3.977, 10.835], [6.664, 5.47, 14.837], [4.06, 1.554, 16.347], [9.761, 9.368, 16.814], [7.393, 0.704, 14.304], [2.114, 1.954, 14.112], [1.511, 5.405, 13.431], [7.501, 3.464, 12.057]]}, "run_times": ["melt and quench of 2 cells with the learned potential PET-MAD, 64 runs (164 atoms): 2,555 to 6,030 s each on 4 vCPUs (AMD EPYC, Intel Xeon).", "r²SCAN relaxation, 128 runs (164 atoms): 91 to 1,056 s each on 16 vCPUs (AMD EPYC, Intel Xeon).", "HSE06 single point, 4 runs (164 atoms): 394 to 1,043 s each on 16 vCPUs (AMD EPYC, Intel Xeon)."]}